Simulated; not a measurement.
{"formula": "La4Ni3Ge", "space_group": "Pmm2", "property": "optical response and colour of a metal", "method": {"name": "r²SCAN", "program": "dft", "known_error": "In our tests on 21 metals, its reflectance near 633 nm missed the measured one by 4 percentage points in the median, but by 19 to 28 in copper, TiN and AuAl₂, and in an earlier test by 38 in VN."}, "notes": ["The spectrum is that of independent particles, without local fields or spin–orbit coupling. The free electrons' damping isn't calculated, but taken as 0.1 eV. The transitions between bands are smeared by 0.1 eV, and their lifetimes, which would smooth peaks and dips, are left out.", "A reflectance is a flat surface's at normal incidence, and the colour is that of its mirror reflection in daylight. They and ε are means over polarisations. The film is free-standing and has that mean ε, and the sunlight is AM1.5G. The sphere is far smaller than the wavelength, and a value for a range is a mean over photon energy.", "r²SCAN misplaces the f levels of La, so the transitions from or to them are unreliable.", "The lowest plasmon is taken as the first energy at which ε₁ rises through zero with an ε₂ under 2, or under 5 if that zero is sharp. The strongest peak of energy loss can lie far higher. Over 8 eV ε₁ often grazes zero, so the plasmon can be many eV wide, and another zero could have counted. Its energy hasn't been tested against measurement."], "structure": {"cell": {"a": 4.366, "b": 4.411, "c": 9.816}, "sites": [["La", "1a", 0, 0, 0], ["La", "1b", 0, 0.5, 0.3107], ["La", "1c", 0.5, 0, 0.4888], ["La", "1d", 0.5, 0.5, 0.7725], ["Ni", "1a", 0, 0, 0.6884], ["Ni", "1b", 0, 0.5, 0.5876], ["Ni", "1c", 0.5, 0, 0.2062], ["Ge", "1d", 0.5, 0.5, 0.09]], "relaxed_in": "r²SCAN", "starting_structure": "a calculated one from the Alexandria database"}, "values": {"unscreened_plasma_energy_of_free_electrons_eV": 2.31, "least_unscreened_plasma_energy_over_polarisations_eV": 1.83, "polarisation_of_plasmon_and_onset": "along b", "lowest_plasmon_eV": 11.65, "interband_onset_eV": null, "reflectance_percent": {"450 nm": 52, "550 nm": 53, "633 nm": 54, "650 nm": 53}, "permittivity_at_633_nm": {"ε1": 1.8, "ε2": 23}, "interband_ε2": {"0.5 eV": 62, "0.75 eV": 44, "1 eV": 31, "1.25 eV": 27, "1.5 eV": 24, "2 eV": 22, "3 eV": 14, "5 eV": 7.1}, "colour_CIELAB": {"L*": 78, "a*": 0, "b*": 1, "C*": 1}, "sunlight_absorbed_by_an_opaque_piece_percent": 44, "daylight_through_a_10_nm_film_percent": 22, "width_of_hyperbolic_range_eV": 0.0, "absorption_of_a_small_sphere_in_water_um2_per_um3": {"400 to 700 nm": 15, "700 to 1350 nm": 5.6}, "mean_interband_ε2_from_800_to_2500_nm": 35}, "ground_state": {"method": "r²SCAN", "program": "dft", "energy_above_hull_meV_per_atom": 43, "magnetic_order": "none"}, "notes_on_the_results": {"notes": ["The free electrons' plasma energy is 2.31 eV (2.1 along a, 2.9 along b and 1.8 along c). The plasmon is given for light polarised along b, where the crystal conducts best. That polarisation's ε₁ first rises through zero at 1.47 eV, but with an ε₂ of 18 that is too damped to count as a plasmon. The lowest zero that is sharp, or has little loss, is the plasmon at 11.65 eV.", "For light polarised along b, the ε₂ of the transitions between bands is already over 1 at 0.3 eV, the lowest energy that is looked at, so no onset is given. A clear window, in which it stays under 1 just above the plasmon, is looked for only where the plasmon lies under 5 eV.", "At 633 nm, depending on the polarisation, it reflects 51% along a, 52% along b and 60% along c, a contrast of 9 points.", "The absorption of a small sphere of it in water has no strong, clear peak between 0.5 and 5 eV, but rises to 73 μm² per μm³ by 5 eV. The sphere's plasmon needs ε₁ near −3.5 and a small ε₂.", "From 0.3 eV, the lowest energy that is looked at, to 1.46 eV, ε₁ is negative for one polarisation and positive for another, and that is the widest of several such stretches. But to count as hyperbolic it has to be larger in size than ε₂ in both, and no such range is 0.05 eV wide. Within that stretch it comes nearest at 0.96 eV, where ε is −3.8 + 31i along a, −17 + 31i along b and 18 + 37i along c."]}, "run_times": {"this_property": ["r²SCAN single point with independent-particle optics (8 atoms, 294 k-points, 147-point k-mesh for the optics, 174 bands, k·p interpolation between the k-points): 2.5 min on 4 vCPUs (AMD EPYC)."]}}